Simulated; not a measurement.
{"formula": "RbCu2SnF8", "space_group": "P-1", "property": "electric field gradients and quadrupole couplings", "method": {"name": "r²SCAN+U (U = 3 eV on Cu)", "program": "dft", "known_error": "In our tests on 74 crystals, none a known magnet or with a U, 83 quadrupole couplings lay typically 10% from the measured ones, but small ones can be far off, and in four salts with nearly degenerate d orbitals Fe's Mössbauer splittings were mostly 1.6 to 3 times too large."}, "notes": ["The gradients are for atoms at rest. Vzz is the tensor's principal value of largest size. A coupling is the size of eQVzz/h, for the isotope's tabulated quadrupole moment Q (Stone, IAEA, INDC(NDS)-0833, 2021). A site's number counts its element's sites in the structure's order.", "Spin–orbit coupling is left out, which can move the gradients at and beside Sn. In our tests it moved some heavy elements' by next to nothing, and Bi's in Bi₂Se₃ by over half.", "The gradients are those of the magnetic state, whose order, uneven filling of the orbitals or slight distortion can give a site a gradient or an asymmetry that the structure's symmetry forbids. Where it makes a site's atoms differ, the largest is given. An NQR line leaves out the hyperfine field of that order, which would split it.", "The remaining notes are on the crystal's structure and ground state.", "r²SCAN+U can choose the wrong magnetic order, or give one to a crystal that really has none."], "caution": "Some of these results are doubtful; see the notes after them.", "values": {"sites": {"Rb": {"Vzz_1e21_V_per_m2": 7.12, "asymmetry": 0.93, "isotope": "87Rb", "quadrupole_coupling_size_MHz": 23.0, "highest_NQR_line_MHz": 13.0}, "Cu": {"Vzz_1e21_V_per_m2": -6.87, "asymmetry": 0.92, "Vzz_axis": "at 83° to its shortest bond (to F)", "isotope": "63Cu", "quadrupole_coupling_size_MHz": 36.5, "highest_NQR_line_MHz": 20.7}, "Sn": {"Vzz_1e21_V_per_m2": -2.73, "asymmetry": 0.65}, "F1": {"Vzz_1e21_V_per_m2": 12.7, "asymmetry": 0.03}, "F2": {"Vzz_1e21_V_per_m2": 14.3, "asymmetry": 0.06}, "F3": {"Vzz_1e21_V_per_m2": 12.1, "asymmetry": 0.47}, "F4": {"Vzz_1e21_V_per_m2": 9.44, "asymmetry": 0.29}}}, "structure": {"cell": {"a": 4.981, "b": 5.319, "c": 7.749, "alpha": 72.9, "beta": 75.35, "gamma": 76.74}, "sites": [["Rb", "1a", 0, 0, 0], ["Cu", "2i", 0.4386, 0.4704, 0.2116], ["Sn", "1b", 0, 0, 0.5], ["F", "2i", 0.1562, 0.7462, 0.708], ["F", "2i", 0.2441, 0.7949, 0.3252], ["F", "2i", 0.284, 0.2322, 0.4504], ["F", "2i", 0.4166, 0.2884, 0.0204]], "relaxed_in": "r²SCAN+U (U = 3 eV on Cu)", "starting_structure": "a calculated one from the Alexandria database"}, "ground_state": {"method": "r²SCAN+U", "program": "dft", "energy_above_hull_meV_per_atom": 103, "magnetic_order": "ferromagnetic", "kind_of_order_is_decided_in_this_method": false}, "notes_on_the_results": {"notes": ["By Löwdin's projections, Cu's d orbitals hold 9.54 electrons, and dxy + dx²−y² − (dxz + dyz)/2 − dz² is −0.36, with z along the axis of Vzz. These counts move charge from anions to cations, so they compare only between sites with like neighbours, and to about 0.03 electron. A positive imbalance makes Vzz more positive, but uneven p orbitals, which aren't counted, often outweigh it.", "At Rb, Sn, F1, F2, F3 and F4, a coarser mesh of k-points may change the gradient by up to a quarter, or by 0.04 × 10²¹ V/m² where it is small.", "Where the asymmetry is near 1, Vzz's sign and axis say little.", "The remaining notes are on the crystal's structure and ground state.", "The lowest calculated mixture of competing phases rests on the fitted energy of Cu, with which that metal's compounds are usually off by 0.1 eV for each of its atoms, and seldom by over 0.3. Alloys and other metal-rich compounds of Cu are left out in r²SCAN+U, and one of them might lower the mixture.", "The magnetic order is undecided, since the lowest states are too close to rank with confidence.", "The electrons with a U may settle in several states, and this is the lowest that a search found in this cell.", "The ground state's Fermi level lies about 0.2 eV above a gap of about 1.9 eV, with 1 electron between them for every 12 atoms, and about 0.2 eV below a gap of about 0.8 eV, with 1 hole between them for every 12 atoms.", "The crystal comes out as a metal with its U, which suits insulators: a U favours moments, and an order of charges or orbitals that would open a gap can be missed."]}, "run_times": {"this_property": ["r²SCAN+U single point with electric field gradients, 2 runs (12 atoms, spin-polarised): 74 s (528 k-points) and 2.7 min (1,092 k-points) on 16 vCPUs (Intel Xeon).", "r²SCAN+U single point (12 atoms, 528 k-points, spin-polarised): 1.8 min on 16 vCPUs (Intel Xeon).", "Together these used 91 vCPU-minutes."]}}